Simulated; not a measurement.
{"formula": "Ba4GaBi", "space_group": "C2/c", "property": "magnetic ground state among collinear orders", "method": {"name": "r²SCAN", "program": "dft", "known_error": "On metals with no moment on V to Ni or in an f shell in our tests, it told rightly whether a magnet has a net moment or is an antiferromagnet in 4 of 7, gave moments to 7 of 18 that have no magnetic order, and made weak magnets' moments several times too large. Its competing phases and elements may have used any of our builds. Put on one zero, their energies agreed within 0.13 meV per atom in nine of ten, but about one magnetic run in fifty ended in another state."}, "notes": ["The moments are spins alone, and a site's is that within a sphere whose radius is about 0.4 of its atom's shortest bond.", "A label such as Ba1 counts that element's sites, in the structure's order.", "The values with spin–orbit coupling rest on a further run, with no atom moved and the spins started along c. All the others leave it out.", "The polarisation is averaged over about 0.1 eV."], "caution": "Some of these results are doubtful; see the notes after them.", "values": {"magnetic_order": "ferromagnetic", "kind_of_order_is_decided_in_this_method": false, "net_moment_μB_per_formula_unit": 0.83, "magnetisation_T": 0.035, "site_moments_μB": {"Ba1": 0.05, "Ba2": 0.03, "Ga": [0.09, -0.09]}, "spin_polarisation_at_fermi_level_percent": 34, "with_spin_orbit": {"sizes_of_spin_moments_μB": {"Ga": 0.14}, "net_spin_moment_μB_per_formula_unit": 0.85}, "without_it_on_the_same_k_points": {"sizes_of_spin_moments_μB": {"Ga": 0.15}, "net_spin_moment_μB_per_formula_unit": 0.86}, "list_of_orders": [{"order": "parallel spins", "energy_meV_per_magnetic_atom": -3.3}, {"order": "no moments", "energy_meV_per_magnetic_atom": 61}]}, "structure": {"cell": {"a": 10.825, "b": 15.547, "c": 7.813, "beta": 121.76}, "sites": [["Ba", "8f", 0.1174, 0.1742, 0.084], ["Ba", "8f", 0.2057, 0.4403, 0.2846], ["Ga", "4e", 0, 0.9987, 0.25], ["Bi", "4e", 0, 0.6345, 0.25]], "relaxed_in": "r²SCAN", "starting_structure": "a calculated one from the Alexandria database"}, "ground_state": {"method": "r²SCAN", "program": "dft", "energy_above_hull_meV_per_atom": 41}, "notes_on_the_results": {"notes": ["By their coarse meshes of k-points, the list's energies can be several meV off.", "The magnetic order is undecided, since a rougher run with opposed spins, which are slight within the atomic spheres, ended near or below parallel spins and wasn't followed up. The values are for the lowest of the other states. DFT often gives a metal weak moments that the real one lacks, so this one's may not be real.", "No state is clearly lower than this one, of those found from eight collinear starts. The list's distances and energies, per Ga, are from rougher runs with fewer k-points, on the structure relaxed from parallel spins. With the two compared states relaxed and with the full k-points, the best other state lies 56 meV per Ga higher. Most of the moment lies outside the spheres of the atoms that count as magnetic, so these energies aren't couplings between those atoms' spins. One rougher run, whose opposed spins are slight within the atomic spheres, ended 0.7 meV per Ga below parallel spins, and isn't counted among the other states. So parallel spins may lead by less or not at all."]}}